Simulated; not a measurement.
{"formula": "Ru2VGa", "space_group": "P4/mmm", "property": "relaxed structure and formation energy", "method": {"name": "r²SCAN", "program": "dft", "known_error": "On alloys and other crystals with few anions or none in our tests, it missed measured formation enthalpies by 0.05 eV per atom and volumes by 1.5% on average. Its competing phases and elements may have used any of our builds. Put on one zero, their energies agreed within 0.13 meV per atom in nine of ten, but about one magnetic run in fifty ended in another state."}, "notes": ["A learned potential took the relaxation's first steps, and DFT finished it. No distortion of lower symmetry was looked for, except any that an order of spins or orbitals brings, so the crystal may be unstable against one.", "The hull is built from a list of measured and predicted phases of these elements, in the same method. Most of those were relaxed by a learned potential and then loosely by DFT, which in a few left the potential's cell as it was.", "In our tests the cohesive energies of 22 transition metals missed by 0.4 eV per atom on average, and a compound carries its elements' errors in proportion.", "The states at the Fermi level are averaged over about 0.1 eV.", "The formation energy is relative to hcp Ru, bcc V and α-Ga."], "structure": {"cell": {"a": 2.999, "c": 5.949}, "sites": [["Ru", "2g", 0, 0, 0.2436], ["V", "1c", 0.5, 0.5, 0], ["Ga", "1d", 0.5, 0.5, 0.5]], "relaxed_in": "r²SCAN", "before_relaxation": {"source": "a calculated one from the Open Quantum Materials Database", "space_group": "P4/mmm", "cell": {"a": 3.007, "c": 6.016}, "sites": [["Ru", "2g", 0, 0, 0.2425], ["V", "1c", 0.5, 0.5, 0], ["Ga", "1d", 0.5, 0.5, 0.5]]}}, "values": {"formation_energy_eV_per_atom": -0.489, "energy_above_hull_meV_per_atom": 65, "cohesive_energy_eV_per_atom": 5.51, "band_gap_eV": 0.0, "states_at_fermi_level_per_eV_per_atom": 0.47, "unenhanced_sommerfeld_coefficient_mJ_per_K2_per_mol_of_atoms": 1.1, "density_g_per_cm3": 10.02, "volume_Å3_per_atom": 13.38, "magnetic_order": "none", "dimensions_of_bonding": 3, "is_polar": false, "nearest_neighbours_Å": {"Ru–V": 2.57, "Ru–Ga": 2.61}, "neighbours": {"Ru": "4 V at 2.57 Å, 4 Ga at 2.61 Å and 6 Ru (1 at 2.90, 4 at 3.00 and 1 at 3.05 Å)", "V": "8 Ru at 2.57 Å, 2 Ga at 2.97 Å and 4 V at 3.00 Å", "Ga": "8 Ru at 2.61 Å, 2 V at 2.97 Å and 4 Ga at 3.00 Å"}, "lowest_mixture_of_other_formulas": [{"formula": "VRu4Ga3", "space_group": "I4/mmm", "share_of_atoms": 0.667, "formation_energy_eV_per_atom": -0.449, "structure_is_from": "Alexandria"}, {"formula": "V5Ru3", "space_group": "Cmmm", "share_of_atoms": 0.167, "formation_energy_eV_per_atom": -0.367, "structure_is_from": "Alexandria"}, {"formula": "V3Ru5", "space_group": "Pbam", "share_of_atoms": 0.167, "formation_energy_eV_per_atom": -0.29, "structure_is_by_analogy": true}], "energy_above_that_mixture_meV_per_atom": -80}, "notes_on_the_results": {"notes": ["The crystal lies 65 meV per atom above another structure of this formula, one from the Materials Project in space group Fm-3m. That structure has a formation energy of −0.554 eV per atom and 13.3 Å³ per atom, and is listed with 4 atoms in its primitive cell. On its own mesh of k-points, that structure's gap is zero in r²SCAN.", "No lower state came from starting with parallel or opposed spins."]}, "run_times": {"relaxation_and_ground_state": ["The learned potential PET-OMat, first guess at the structure, which DFT may not use (4 atoms): 9 s on 4 vCPUs (AMD EPYC).", "r²SCAN single point, 9 runs: from 5 s (4 atoms, 576 k-points, spin-polarised, light settings) to 26 s (8 atoms, 288 k-points, spin-polarised, light settings) on 4 vCPUs, summing to 1.7 min.", "r²SCAN relaxation (4 atoms, 648 k-points, 6 steps): 8 s on 4 vCPUs (AMD EPYC).", "r²SCAN relaxation (4 atoms, 3,872 k-points, 5 steps): 12 s on 16 vCPUs (AMD EPYC).", "r²SCAN single point with band energies (4 atoms, 810 k-points, bands at 364 k-points): 18 s on 4 vCPUs (Intel Xeon).", "Together these used 12 vCPU-minutes."]}}